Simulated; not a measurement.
{"formula": "CePuPt2As2", "space_group": "P-3m1", "property": "relaxed structure and formation energy", "method": {"name": "r²SCAN", "program": "dft", "known_error": "On compounds of Pa to Cm in our tests, with or without rVV10, it missed over 50 measured formation enthalpies by 0.07 to 0.08 eV per atom and 147 volumes by 2.2% on average."}, "notes": ["A learned potential took the relaxation's first steps, and DFT finished it. No distortion of lower symmetry was looked for, except any that an order of spins or orbitals brings, so the crystal may be unstable against one.", "The values with spin–orbit coupling rest on a further run, with no atom moved and the spins started along c. All the others leave it out. With Pa to Cm we haven't tested the coupling's effect on the formation energy against measurement, and it can differ much between functionals and between programs.", "The hull is built from a list of measured and predicted phases of these elements, in the same method. Most of those were relaxed by a learned potential and then loosely by DFT, which in a few left the potential's cell as it was.", "In our tests the cohesive energies of 22 transition metals missed by 0.4 eV per atom on average, and a compound carries its elements' errors in proportion.", "In our tests the cohesive energies of Th to Cm missed by up to 1 eV per atom.", "The density takes Pu's mass number as 244.", "Our list of phases has no other structure of this formula, so none was compared.", "r²SCAN leaves the 4f electron of trivalent Ce at the Fermi level, which can make an insulator a metal. A partly filled 4f shell has several states in r²SCAN, and a calculation can end in one that is up to 0.1 eV per atom above the lowest.", "A partly filled 5f shell has several states in r²SCAN, and a calculation can end in one that is up to 0.1 eV per atom above the lowest, with another gap and another ranking of the magnetic orders. In our tests, r²SCAN's volumes for metals with moments on plutonium ran from 6% too small to 10% too large.", "The moments on plutonium are the spins alone, without the orbital moment, which opposes the spin and is usually as large or larger. The real moments on plutonium, and their order, may be quite different, and in many such metals they vanish. With five 5f electrons plutonium's real moment is about 1 μB at most, and with six it is zero, so a larger spin here doesn't mean a larger real moment.", "Plutonium has no stable isotope, so this crystal is radioactive.", "r²SCAN can give a metal moments that are too large, or that the real one lacks, and can choose the wrong order.", "The moment on Ce is the spin alone, without the orbital moment, which opposes the spin and is usually larger."], "caution": "Some of these results are doubtful; see the notes after them.", "values": {"formation_energy_eV_per_atom": -1.307, "energy_above_hull_meV_per_atom": 0, "cohesive_energy_eV_per_atom": 5.36, "band_gap_eV": 0.0, "states_at_fermi_level_per_eV_per_atom": 0.26, "unenhanced_sommerfeld_coefficient_mJ_per_K2_per_mol_of_atoms": 0.61, "density_g_per_cm3": 11.91, "volume_Å3_per_atom": 21.47, "magnetic_order": "antiferromagnetic", "kind_of_order_is_decided_in_this_method": false, "net_moment_μB_per_formula_unit": 0.0, "formation_energy_with_spin_orbit_eV_per_atom": -1.266, "band_gap_with_spin_orbit_eV": 0.0, "states_at_fermi_level_with_spin_orbit_per_eV_per_atom": 0.44, "dimensions_of_bonding": 3, "is_polar": false, "nearest_neighbours_Å": {"Pt–As": 2.5, "Pu–As": 3.15, "Ce–Pt": 3.19}, "neighbours": {"Ce": "6 Pt at 3.19 Å and 6 As at 3.24 Å [CeAs₆ octahedron, angles 84 to 96°]", "Pu": "6 As at 3.15 Å and 6 Pt at 3.19 Å [PuAs₆ octahedron, angles 87 to 93°]", "Pt": "3 As at 2.50 Å, 3 Ce at 3.19 Å and 3 Pu at 3.19 Å [PtAs₃ trigonal plane]", "As": "3 Pt at 2.50 Å, 3 Pu at 3.15 Å and 3 Ce at 3.24 Å"}, "shortest_distances_of_other_pairs_Å": {"Ce–Pu": 3.97}, "lowest_mixture_of_other_formulas": [{"formula": "CePtAs", "space_group": "P6_3/mmc", "share_of_atoms": 0.5, "formation_energy_eV_per_atom": -1.407, "structure_is_by_analogy": true}, {"formula": "PuPtAs", "space_group": "P6_3/mmc", "share_of_atoms": 0.5, "formation_energy_eV_per_atom": -1.205, "structure_is_from": "OQMD"}], "energy_above_that_mixture_meV_per_atom": -1}, "structure": {"cell": {"a": 4.327, "c": 7.945}, "sites": [["Ce", "1a", 0, 0, 0], ["Pu", "1b", 0, 0, 0.5], ["Pt", "2d", "1/3", "2/3", 0.2497], ["As", "2d", "1/3", "2/3", 0.7407]], "relaxed_in": "r²SCAN", "before_relaxation": {"source": "a calculated one from the Alexandria database", "space_group": "P-3m1", "cell": {"a": 4.323, "c": 7.882}, "sites": [["Ce", "1a", 0, 0, 0], ["Pu", "1b", 0, 0, 0.5], ["Pt", "2d", "1/3", "2/3", 0.2356], ["As", "2d", "1/3", "2/3", 0.7315]]}}, "notes_on_the_results": {"notes": ["The states at the Fermi level are averaged over about 0.1 eV. Its bands overlap so little that this average may be what gives it most of them, so they and the Sommerfeld coefficient are only rough.", "Through its 6 As, Ce shares faces with 2 Pu, edges with 6 Ce and 6 Pt, and corners with 12 Pu and 6 Pt. Through its 6 As, Pu shares faces with 2 Ce, edges with 6 Pu and 6 Pt, and corners with 12 Ce and 6 Pt. Through its 3 As, Pt shares edges with 3 Ce and 3 Pu, and corners with 3 Ce, 3 Pu and 6 Pt (Pt–As–Pt 120°).", "The formation energy is relative to fcc Ce, distorted δ-Pu (not its usual form, antiferromagnetic in r²SCAN, unlike the real metal), fcc Pt and black As (not its usual form).", "The magnetic order is undecided, since the lowest states are too close to rank with confidence.", "It has no gap, as the valence and conduction bands overlap, by at least 0.16 eV. DFT can miss strong correlation in the 5f bands of plutonium, so the real states at the Fermi level may be quite different.", "With spin–orbit coupling it has no gap, as the valence and conduction bands overlap by at least 0.29 eV. Without it there is none, as they overlap by at least 0.16 eV. The two overlaps come from different k-points, so a change in them needn't all be the coupling's."]}, "run_times": {"relaxation_and_ground_state": ["The learned potential PET-OMat, first guess at the structure, which DFT may not use (6 atoms): 8 s on 4 vCPUs (AMD EPYC).", "r²SCAN single point, 7 runs (spin-polarised): from 32 s (6 atoms, 81 k-points) to 6.0 min (6 atoms, 972 k-points) on 4 vCPUs (Intel Xeon), summing to 17 min.", "r²SCAN single point, 5 runs (spin-polarised): from 18 s (12 atoms, 160 k-points, light settings) to 2.6 min (24 atoms, 80 k-points, light settings) on 16 vCPUs, summing to 5.2 min.", "r²SCAN relaxation (6 atoms, 375 k-points, spin-polarised, 7 steps): 4.2 min on 16 vCPUs (Intel Xeon).", "r²SCAN single point with band energies, 2 runs (12 atoms, 486 k-points, spin-polarised): 3.3 min (bands at 36 k-points) and 5.9 min (bands at 258 k-points) on 16 vCPUs (Intel Xeon).", "r²SCAN single point with density of states (12 atoms, 72 k-points, 576-point k-mesh for the density of states, spin-polarised): 50 s on 16 vCPUs (Intel Xeon).", "r²SCAN+SOC single point with density of states (12 atoms, 72 k-points, 576-point k-mesh for the density of states): 17 min on 16 vCPUs (Intel Xeon).", "r²SCAN+SOC single point with band energies (12 atoms, 72 k-points, bands at 14 k-points): 9.1 min on 16 vCPUs (Intel Xeon).", "Together these used 13 vCPU-hours."]}}